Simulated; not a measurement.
{"formula": "Sc4Co3Zn", "space_group": "P4/mmm", "property": "optical response and colour of a metal", "method": {"name": "r²SCAN", "program": "dft", "known_error": "In our tests on 21 metals, its reflectance near 633 nm missed the measured one by 4 percentage points in the median, but by 19 to 28 in copper, TiN and AuAl₂, and in an earlier test by 38 in VN."}, "notes": ["The spectrum is that of independent particles, without local fields or spin–orbit coupling. The free electrons' damping isn't calculated, but taken as 0.1 eV. The transitions between bands are smeared by 0.1 eV, and their lifetimes, which would smooth peaks and dips, are left out.", "A reflectance is a flat surface's at normal incidence, and the colour is that of its mirror reflection in daylight. They and ε are means over polarisations. The film is free-standing and has that mean ε, and the sunlight is AM1.5G. The sphere is far smaller than the wavelength, and a value for a range is a mean over photon energy. The dip is the lowest clear local minimum from 390 to 750 nm, and its place is only rough.", "These are the figures of the magnetic order that is given, and can change much with that order. The plasma energy and colour can be far off if the moments are false.", "The lowest plasmon is taken as the first energy at which ε₁ rises through zero with an ε₂ under 2, or under 5 if that zero is sharp. The strongest peak of energy loss can lie far higher. Over 8 eV ε₁ often grazes zero, so the plasmon can be many eV wide, and another zero could have counted. Its energy hasn't been tested against measurement.", "The remaining notes are on the crystal's structure and ground state.", "r²SCAN puts the magnetic metals Cr, Fe and Co too low in energy beside many of their compounds, so one that has been made can seem unstable, most of all where that element is among its competing phases.", "r²SCAN can give a metal moments that are too large, or that the real one lacks, and can choose the wrong order."], "caution": "The crystal's structure or ground state is in some doubt; see the notes after the results.", "values": {"unscreened_plasma_energy_of_free_electrons_eV": 4.64, "polarisation_of_plasmon_and_onset": "none, as they are those of the mean ε", "lowest_plasmon_eV": 13.73, "interband_onset_eV": null, "reflectance_percent": {"450 nm": 46, "550 nm": 43, "633 nm": 42, "650 nm": 43}, "permittivity_at_633_nm": {"ε1": 5.0, "ε2": 13}, "dip_in_reflectance": {"wavelength_nm": 720, "reflectance_percent": 42}, "interband_ε2": {"0.5 eV": 41, "0.75 eV": 17, "1 eV": 11, "1.25 eV": 13, "1.5 eV": 13, "2 eV": 13, "3 eV": 15, "5 eV": 7.2}, "colour_CIELAB": {"L*": 72, "a*": 0, "b*": -3, "C*": 3}, "sunlight_absorbed_by_an_opaque_piece_percent": 49, "daylight_through_a_10_nm_film_percent": 30, "width_of_hyperbolic_range_eV": 0.0, "absorption_of_a_small_sphere_in_water_um2_per_um3": {"400 to 700 nm": 14, "700 to 1350 nm": 9.2}, "mean_interband_ε2_from_800_to_2500_nm": 17}, "structure": {"cell": {"a": 4.511, "c": 6.461}, "sites": [["Sc", "4i", 0, 0.5, 0.2386], ["Co", "1a", 0, 0, 0], ["Co", "1b", 0, 0, 0.5], ["Co", "1c", 0.5, 0.5, 0], ["Zn", "1d", 0.5, 0.5, 0.5]], "relaxed_in": "r²SCAN", "starting_structure": "a calculated one from the Alexandria database"}, "ground_state": {"method": "r²SCAN", "program": "dft", "energy_above_hull_meV_per_atom": 24, "magnetic_order": "ferromagnetic"}, "notes_on_the_results": {"notes": ["The mean ε₁ first rises through zero at 1.27 eV, but with an ε₂ of 14 that is too damped to count as a plasmon. The lowest zero that is sharp, or has little loss, is the plasmon at 13.73 eV.", "Up to 8 eV, the mean ε₂ of the transitions between bands has a local peak of 15 at 2.6 eV. It is already over 1 at 0.3 eV, the lowest energy that is looked at, so no onset is given. A clear window, in which it stays under 1 just above the plasmon, is looked for only where the plasmon lies under 5 eV.", "At 633 nm, depending on the polarisation, it reflects 42% across c and 44% along c, a contrast of 2 points.", "The absorption of a small sphere of it in water has no strong, clear peak between 0.5 and 5 eV, but rises to 73 μm² per μm³ by 5 eV. The sphere's plasmon needs ε₁ near −3.5 and a small ε₂.", "From 3.46 eV to 3.75 eV, ε₁ is negative for one polarisation and positive for another, and that is the widest of several such stretches. But to count as hyperbolic it has to be larger in size than ε₂ in both, and no such range is 0.05 eV wide. Within that stretch it comes nearest at 3.53 eV, where ε is 0.95 + 13i across c and −1.0 + 14i along c.", "The remaining notes are on the crystal's structure and ground state.", "Another structure of this formula, one built by analogy with a form of Sc₄Co₃Cu, in space group P4/mmm too but with its atoms arranged differently, lies 23 meV per atom below the crystal."]}, "run_times": {"this_property": ["r²SCAN single point with independent-particle optics (8 atoms, 640 k-points, 320-point k-mesh for the optics, 131 bands, k·p interpolation between the k-points, spin-polarised): 87 s on 4 vCPUs (AMD EPYC)."]}}